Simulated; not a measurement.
{"formula": "Sr2Pt3O8", "space_group": "C2/m", "property": "dielectric response", "method": {"name": "r²SCAN perturbation theory, at 0 K", "program": "dft", "known_error": "In our tests against measurements, in r²SCAN, electronic permittivities over 5, in transition metals' compounds, were typically 16% too high (12 crystals), and static ones under 20 in those compounds were 13% off (10, mostly measured at room temperature)."}, "notes": ["In our tests on crystals that have gaps under 1.5 eV and no Pb or Bi, the electronic permittivity was up to 40% off.", "The indices and the reflectance, at normal incidence, hold well below the gap and above the vibrations, and the polarisability is by Clausius and Mossotti's relation. A single permittivity is a mean over directions, and the single index and the reflectance follow from the mean electronic permittivity. The principal indices are listed lowest first, and the birefringence is their spread.", "Tensors have x along a and y in the plane of a and b, and a Born tensor is that of the atom at its site's listed position, with a row for each direction of the field. An element's sites are numbered in the structure's order.", "The listed frequencies are harmonic, at Γ and transverse, with each degenerate set given once. Stability away from Γ wasn't calculated.", "The values leave out spin–orbit coupling.", "The remaining notes are on the crystal's structure and ground state.", "In our tests on compounds of Rh, Ir, Pd, Pt or Au with oxygen or a halogen, the gap in r²SCAN was typically 30 to 50% narrower than HSE06's, which may itself be too wide."], "caution": "Some of these results are doubtful; see the notes after them.", "structure": {"cell": {"a": 11.575, "b": 6.306, "c": 5.37, "beta": 110.24}, "sites": [["Sr", "4i", 0.2802, 0, 0.8361], ["Pt", "2a", 0, 0, 0], ["Pt", "4h", 0, 0.2529, 0.5], ["O", "4i", 0.091, 0, 0.4016], ["O", "4i", 0.4031, 0, 0.5545], ["O", "8j", 0.1007, 0.2217, 0.8909]], "relaxed_in": "r²SCAN", "starting_structure": "a calculated one from the Alexandria database"}, "values": {"static_permittivity": 8.94, "electronic_permittivity": 5.14, "ionic_permittivity": 3.8, "refractive_index": 2.27, "principal_refractive_indices": [1.925, 2.41, 2.431], "birefringence": 0.505, "reflectance_below_the_gap": 0.15, "electronic_polarisability_Å3_per_formula_unit": 25.5, "static_permittivity_tensor": [[7.57, 0, -0.54], [0, 9.85, 0], [-0.54, 0, 9.41]], "electronic_permittivity_tensor": [[3.92, 0, -0.64], [0, 5.91, 0], [-0.64, 0, 5.59]], "born_charges_e": [{"site": "Sr", "mean": 2.7, "tensor": [[3.34, 0, 0.37], [0, 2.33, 0], [0.49, 0, 2.43]]}, {"site": "Pt1", "mean": 2.84, "tensor": [[2.21, 0, -1.69], [0, 2.43, 0], [-2.07, 0, 3.88]]}, {"site": "Pt2", "mean": 2.98, "tensor": [[0.98, 0, -0.45], [0, 4.51, 0], [-0.19, 0, 3.44]]}, {"site": "O1", "mean": -1.89, "tensor": [[-1.0, 0, 0.35], [0, -2.53, 0], [0.06, 0, -2.14]]}, {"site": "O2", "mean": -1.6, "tensor": [[-1.45, 0, 0.45], [0, -2.54, 0], [0.52, 0, -0.81]]}, {"site": "O3", "mean": -1.81, "tensor": [[-1.49, -0.63, 0.06], [-0.71, -1.49, 0.05], [0.08, 0.36, -2.44]]}], "infrared_active_frequencies_cm-1": [120, 128, 144, 173, 191, 228, 289, 321, 378, 479, 497, 501, 529, 545, 575, 586, 605, 607], "permittivity_that_each_adds": [0.23, 0.36, 0.33, 0.77, 0.12, 0.03, 0.0, 0.01, 0.05, 0.02, 0.32, 0.46, 0.42, 0.33, 0.05, 0.13, 0.13, 0.03], "other_optical_frequencies_cm-1": [121, 136, 149, 168, 188, 225, 266, 268, 347, 444, 485, 520, 541, 548, 573, 577, 614, 652], "highest_polar_longitudinal_frequency_cm-1": 651}, "ground_state": {"method": "r²SCAN", "program": "dft", "energy_above_hull_meV_per_atom": 0, "magnetic_order": "none"}, "notes_on_the_results": {"notes": ["The k-mesh may be coarse for the vibrations. It wasn't refined further, since a small error in their forces would change the static permittivity by under 4%.", "Of the 3.80 that the ions add to the mean permittivity, 0.77 comes from the vibration at 173 cm⁻¹ (kinetic energy 64% Sr and 32% Pt), 0.46 from that at 501 cm⁻¹ (89% O and 11% Pt) and 0.42 from that at 529 cm⁻¹ (87% O and 13% Pt). The lowest vibration that adds 0.1 or more is at 120 cm⁻¹ (51% Pt, 25% O and 23% Sr), and adds 0.23. The polar vibrations' mean frequency, weighted by what each adds and taken over inverse squares, is 204 cm⁻¹.", "The lowest optical vibration's kinetic energy is 51% Pt, 25% O and 23% Sr, and the highest one's 98% O.", "The structure's symmetry forbids piezoelectricity."]}, "run_times": {"this_property": ["r²SCAN DFPT Γ-point phonons, permittivity and Born charges with their ground state (13 atoms, 105 k-points, further k-points of its own for the field's response): 43 s on 16 vCPUs (Intel Xeon)."]}}